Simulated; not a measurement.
{"formula": "Bi6Zn3Fe4O24", "space_group": "P-1", "property": "electric field gradients and quadrupole couplings", "method": {"name": "r²SCAN+U (U = 2.5 eV on Fe)", "program": "dft", "known_error": "In our tests on 74 crystals, none a known magnet or with a U, 83 quadrupole couplings lay typically 10% from the measured ones, but small ones can be far off, and in four salts with nearly degenerate d orbitals Fe's Mössbauer splittings were mostly 1.6 to 3 times too large."}, "notes": ["The gradients are for atoms at rest. Vzz is the tensor's principal value of largest size. A coupling is the size of eQVzz/h, for the isotope's tabulated quadrupole moment Q (Stone, IAEA, INDC(NDS)-0833, 2021, and for Bi arXiv:2503.19488). A site's number counts its element's sites in the structure's order. The gradients are calculated with harder PAW data than usual, which can change the gradients at elements other than Bi by about a tenth.", "Spin–orbit coupling is left out, which can move the gradients at and beside Bi. In our tests it moved some heavy elements' by next to nothing, and Bi's in Bi₂Se₃ by over half.", "The gradients are those of the magnetic state, whose order, uneven filling of the orbitals or slight distortion can give a site a gradient or an asymmetry that the structure's symmetry forbids. Where it makes a site's atoms differ, the largest is given. An NQR line leaves out the hyperfine field of that order, which would split it.", "The remaining notes are on the crystal's structure and ground state.", "In our tests on oxides, the gap in r²SCAN with a U missed measured ones by 0.5 eV on average, and was about as often too wide as too narrow.", "r²SCAN+U can choose the wrong magnetic order, or give one to a crystal that really has none."], "caution": "Some of these results are doubtful; see the notes after them.", "structure": {"cell": {"a": 6.521, "b": 7.802, "c": 11.191, "alpha": 104.64, "beta": 97.68, "gamma": 109.6}, "sites": [["Bi", "2i", 0.1026, 0.9054, 0.6058], ["Bi", "2i", 0.3636, 0.3313, 0.2298], ["Bi", "2i", 0.3697, 0.8113, 0.1917], ["Zn", "1a", 0, 0, 0], ["Zn", "2i", 0.0293, 0.4858, 0.7006], ["Fe", "2i", 0.2623, 0.3707, 0.9087], ["Fe", "2i", 0.4737, 0.7728, 0.4841], ["O", "2i", 0.0352, 0.6718, 0.1764], ["O", "2i", 0.0413, 0.2823, 0.2935], ["O", "2i", 0.1383, 0.7036, 0.464], ["O", "2i", 0.158, 0.2658, 0.0479], ["O", "2i", 0.198, 0.1134, 0.4989], ["O", "2i", 0.2565, 0.1118, 0.786], ["O", "2i", 0.2933, 0.0261, 0.1357], ["O", "2i", 0.3242, 0.5363, 0.7987], ["O", "2i", 0.3729, 0.6154, 0.302], ["O", "2i", 0.4219, 0.6213, 0.0472], ["O", "2i", 0.4709, 0.6382, 0.5972], ["O", "2i", 0.4824, 0.0085, 0.6176]], "relaxed_in": "r²SCAN+U (U = 2.5 eV on Fe)", "starting_structure": "a calculated one from the Materials Project"}, "values": {"sites": {"Bi1": {"Vzz_1e21_V_per_m2": -26.4, "asymmetry": 0.23, "Vzz_axis": "at 25° to its shortest bond (to O)", "isotope": "209Bi", "quadrupole_coupling_size_MHz": 269, "highest_NQR_line_MHz": 44.7}, "Bi2": {"Vzz_1e21_V_per_m2": -25.6, "asymmetry": 0.65, "Vzz_axis": "towards a neighbouring O", "isotope": "209Bi", "quadrupole_coupling_size_MHz": 261, "highest_NQR_line_MHz": 42.0}, "Bi3": {"Vzz_1e21_V_per_m2": 17.5, "asymmetry": 0.81, "Vzz_axis": "at 73° to its shortest bond (to O)", "isotope": "209Bi", "quadrupole_coupling_size_MHz": 179, "highest_NQR_line_MHz": 28.2}, "Zn1": {"Vzz_1e21_V_per_m2": -17.1, "asymmetry": 0.94, "isotope": "67Zn", "quadrupole_coupling_size_MHz": 50.5, "highest_NQR_line_MHz": 13.5}, "Zn2": {"Vzz_1e21_V_per_m2": 7.23, "asymmetry": 0.61, "isotope": "67Zn", "quadrupole_coupling_size_MHz": 21.3, "highest_NQR_line_MHz": 6.01}, "Fe1": {"Vzz_1e21_V_per_m2": 4.41, "asymmetry": 0.75}, "Fe2": {"Vzz_1e21_V_per_m2": -4.88, "asymmetry": 0.89}, "O1": {"Vzz_1e21_V_per_m2": 11.5, "asymmetry": 0.46, "isotope": "17O", "quadrupole_coupling_size_MHz": 7.15, "highest_NQR_line_MHz": 2.06}, "O2": {"Vzz_1e21_V_per_m2": -13.0, "asymmetry": 0.69, "isotope": "17O", "quadrupole_coupling_size_MHz": 8.05, "highest_NQR_line_MHz": 2.24}, "O3": {"Vzz_1e21_V_per_m2": 12.7, "asymmetry": 0.67, "isotope": "17O", "quadrupole_coupling_size_MHz": 7.89, "highest_NQR_line_MHz": 2.2}, "O4": {"Vzz_1e21_V_per_m2": 10.0, "asymmetry": 0.94, "isotope": "17O", "quadrupole_coupling_size_MHz": 6.21, "highest_NQR_line_MHz": 1.66}, "O5": {"Vzz_1e21_V_per_m2": -10.4, "asymmetry": 0.76, "isotope": "17O", "quadrupole_coupling_size_MHz": 6.45, "highest_NQR_line_MHz": 1.77}, "O6": {"Vzz_1e21_V_per_m2": 11.7, "asymmetry": 0.98, "isotope": "17O", "quadrupole_coupling_size_MHz": 7.26, "highest_NQR_line_MHz": 1.93}, "O7": {"Vzz_1e21_V_per_m2": 13.0, "asymmetry": 0.79, "isotope": "17O", "quadrupole_coupling_size_MHz": 8.03, "highest_NQR_line_MHz": 2.2}, "O8": {"Vzz_1e21_V_per_m2": 10.9, "asymmetry": 0.93, "isotope": "17O", "quadrupole_coupling_size_MHz": 6.74, "highest_NQR_line_MHz": 1.8}, "O9": {"Vzz_1e21_V_per_m2": -8.55, "asymmetry": 0.71, "isotope": "17O", "quadrupole_coupling_size_MHz": 5.29, "highest_NQR_line_MHz": 1.47}, "O10": {"Vzz_1e21_V_per_m2": 12.4, "asymmetry": 0.67, "isotope": "17O", "quadrupole_coupling_size_MHz": 7.66, "highest_NQR_line_MHz": 2.14}, "O11": {"Vzz_1e21_V_per_m2": 13.5, "asymmetry": 0.24, "isotope": "17O", "quadrupole_coupling_size_MHz": 8.34, "highest_NQR_line_MHz": 2.47}, "O12": {"Vzz_1e21_V_per_m2": 7.15, "asymmetry": 0.66, "isotope": "17O", "quadrupole_coupling_size_MHz": 4.42, "highest_NQR_line_MHz": 1.24}}}, "ground_state": {"method": "r²SCAN+U", "program": "dft", "energy_above_hull_meV_per_atom": 135, "magnetic_order": "antiferromagnetic"}, "notes_on_the_results": {"notes": ["By Löwdin's projections, Bi1's p orbital along the axis of Vzz holds 0.56 electrons, and the two across it 0.55 each on average; Bi2's p orbital along the axis of Vzz holds 0.55 electrons, and the two across it 0.56 each on average; Bi3's p orbital along the axis of Vzz holds 0.54 electrons, and the two across it 0.55 each on average. These counts move charge from anions to cations, so they compare only between sites with like neighbours, and to about 0.03 electron. In our tests an imbalance of under 0.2 electron followed the gradient poorly.", "Where the asymmetry is near 1, Vzz's sign and axis say little.", "The remaining notes are on the crystal's structure and ground state.", "The electrons with a U may settle in several states, and this is the lowest that a search found in this cell.", "The ground state's band edges weren't searched for again with spin–orbit coupling, so its gap with that may be too wide."]}, "run_times": {"this_property": ["r²SCAN+U single point with electric field gradients (37 atoms, 90 k-points, spin-polarised, 800 eV cutoff): 14 min on 16 vCPUs (AMD EPYC).", "r²SCAN+U single point (37 atoms, 90 k-points, spin-polarised): 4.3 min on 16 vCPUs (AMD EPYC).", "Together these used 4.8 vCPU-hours."]}}